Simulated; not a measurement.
{"step": "Ti(CH3CH(CH3)O)4* → Ti(CH3CH(CH3)O)3* + CH3CH(CH3)O*", "face": "Ti₅Si₃(0001)", "about": "Part of a network of reactions for the thermal atomic layer deposition of Ti5Si3 on itself. The slab was cut from the crystal at rev-vdW-DF2's lattice (a = 7.444, c = 5.105 Å), and is 7.7 Å thick, with its lowest 53% of atoms held and Si and Ti outermost. In rev-vdW-DF2 it had the lowest surface energy of 13 endings of 3 low-index faces that aren't polar, each in its smallest cell, at chemical potentials midway between those of the film's equilibria with its two neighbouring solids. It's a magnet in rev-vdW-DF2, with up to 0.3 μB on an atom, and the learned potentials that proposed its structures take no spin. In rev-vdW-DF2's tests of this slab with Cl, CO and an adatom, a finer k-mesh than the energies' moved an energy of adsorption by up to 0.005 eV (0.2%), and more held layers by 0.08 eV (3.8%), where the percentages are of those energies' mean size. The moments lie in the slab's held underside, and the calculated crystal has none. They vary by a few μB a cell with the method and the k-mesh, at little cost in energy. r²SCAN+rVV10 would make the clean slab a stronger magnet, and 10 meV an atom lower than without spin, but that state isn't used.", "method": "Plane-wave PAW DFT in our DFT code. rev-vdW-DF2 made the structures and vibrations, from starts that learned potentials proposed, and r²SCAN+rVV10, optB88-vdW and RPBE are single points on those structures. optB88-vdW is close kin to rev-vdW-DF2, so their agreement shows little, and RPBE has no dispersion, so it binds large fragments too weakly. A star marks what is adsorbed. Each fragment is alone in its cell on a clean face, where a film that grows is crowded and rough. Energies are electronic, with no zero-point energy unless they say so. The slab is Ti54Si36, with its lowest 48 atoms held, in a cell of 1.44 nm² by 27.5 Å, with a dipole correction. Its k-mesh is 2×2 shifted for structures and 2×2 shifted for energies, which are extrapolated from a Gaussian smearing of 0.2 eV. Each energy had a search for lower electronic states. rev-vdW-DF2's also tested for a magnet, and the other methods have spin only where it found one. Wavenumbers are with the slab held still, so by the reduced mass the stretch of a bond to one of its atoms is too low, by up to about half where that atom is much the lighter. Reactants and products are each at their lowest found, and apart, from runs that aren't among those timed here. For a metal complex that any cycle doses, a whole silane, H2, O2, O3 and N2O, that is only among the forms in which it lands from the gas. Free molecules and solids were relaxed in rev-vdW-DF2 too, in cells and meshes of their own, and each method has one cutoff for them and the slab. Atoms count as bonded within 1.22 times the sum of their covalent radii plus 0.1 Å, and hollows of different stacking aren't told apart.", "search": "The learned potential PET-MAD began 18 scans and 40 guesses with the bonds half made, and refined the lowest, which it also tried at 24 other places. Another learned potential climbed from 32 copies of the lowest tops. DFT tried 3 of the lowest paths, and a lower one may exist. Moves between sites and conformers are taken to be faster than the step. One calculator jumped between all these structures, which is the likely cause of any warning on its trajectory's energy.", "known_errors": ["Against 15 barriers of small molecules on Ru, Rh, Ir and NiAl, derived from measurements (three are those of functionals that match molecular beams, one of them RPBE), the mean absolute error was 0.41 eV (46% of the mean size) in rev-vdW-DF2, 0.50 (55%) in r²SCAN+rVV10, 0.35 (39%) in optB88-vdW and 0.16 (18%) in RPBE. On average rev-vdW-DF2 put the 7 from the gas 0.56 eV (77%) too low, the 5 splittings on the surface 0.29 eV (31%) too low and the 3 recombinations 0.28 eV (22%) too high. In rev-vdW-DF2, 29 differences between them of over 0.2 eV (0.87 on average) were 58% off, and 86% had the right sign. So rev-vdW-DF2 missed our pass mark (0.2 eV and 25%, with differences under 50% off and 85% right in sign). RPBE met it. Trends between faces are barely tested. No measured case had a halogen, a precursor or a large ligand, or was on Mo or a silicide.", "In all 26 whole reactions that were checked against tabulated enthalpies (of metal halides, carbonyls and RuO₄), all four methods put the way from the gaseous precursor to the film too far uphill, by a mean 1.6 to 1.9 eV a molecule (47% to 57% of the mean size). Their spread doesn't show this error, and how it's shared among the steps is unknown.", "A random 162 steps were searched again on PET-MAD alone, about three times as hard and from another seed. In rev-vdW-DF2 its top was over 0.1 eV lower (about 14% of a typical barrier) in 24, and that much higher in 11. Only 10 of the lower ones were converged saddles that lead to the products, and those were at most 0.5 eV lower.", "As a test of the program alone, VASP made r²SCAN+rVV10 single points on the same structures for 1099 steps of smaller fragments without spin. Its barriers differed from our DFT code's by a mean 0.004 eV (0.6% of their mean size), and by at most 0.03."], "outcome": "The top is a saddle that was converged on DFT's forces, with a negative curvature along its mode. DFT relaxations from its two sides gave the structures before and after it. Those could stop at 0.05 eV/Å, so either may be a shelf and no true minimum.", "top_above_the_reactants_eV": {"rev-vdW-DF2": 0.38, "r²SCAN+rVV10": 0.45, "optB88-vdW": 0.37, "RPBE": 0.66, "range": "0.29 eV, 62% of their mean size (0.08 eV without RPBE)"}, "top_above_the_free_molecule_eV": {"rev-vdW-DF2": -3.36, "r²SCAN+rVV10": -3.64, "optB88-vdW": -3.58, "RPBE": -0.29, "range": "3.35 eV, 123% of their mean size (0.28 eV without RPBE)", "signs": "agree"}, "reaction_energy_eV": {"rev-vdW-DF2": -1.67, "r²SCAN+rVV10": -1.68, "optB88-vdW": -1.54, "RPBE": -1.23, "range": "0.45 eV, 29% of their mean size (0.14 eV without RPBE)", "signs": "agree"}, "rates": {"about": "By transition-state theory, at kT/h over the highest in free energy of the top and the two sides, with no tunnelling, diffusion or count of equivalent paths. Where two fragments meet, a constant is per site, and is to be multiplied by both coverages. The adsorbate's atoms vibrate harmonically on a rigid slab, with imaginary modes and those under 50 cm⁻¹ raised to that, which understates the entropy of what is loosely bound.", "°C": [200, 300, 400], "forward": {"rev-vdW-DF2_zero_point_change_to_the_top_eV": -0.06, "rev-vdW-DF2_prefactor_over_the_top_at_300_°C_per_s": "4.8e+12", "log10_rate_constant_per_s": {"rev-vdW-DF2": [9.2, 9.9, 10.3], "r²SCAN+rVV10": [8.5, 9.3, 9.8], "optB88-vdW": [9.3, 9.9, 10.4], "RPBE": [6.2, 7.4, 8.2], "range": [3.1, 2.5, 2.2], "range_without_RPBE": [0.8, 0.6, 0.6]}}, "backward": {"rev-vdW-DF2_zero_point_change_to_the_top_eV": 0.0, "rev-vdW-DF2_prefactor_over_the_top_at_300_°C_per_s": "1.3e+12", "log10_rate_constant_per_s": {"rev-vdW-DF2": [-9.7, -5.9, -3.2], "r²SCAN+rVV10": [-10.6, -6.6, -3.8], "optB88-vdW": [-8.2, -4.7, -2.2], "RPBE": [-8.0, -4.5, -2.1], "range": [2.6, 2.1, 1.7], "range_without_RPBE": [2.4, 1.9, 1.6]}}, "from_the_gas": {"about": "Of an ideal gas that is trapped at every collision, and then either leaves or takes this step, on 15 sites a nm².", "collisions_per_site_and_s_at_10_Pa": [4800.0, 4400.0, 4000.0], "log10_chance_per_collision": {"rev-vdW-DF2": [0.0, 0.0, 0.0], "r²SCAN+rVV10": [0.0, 0.0, 0.0], "optB88-vdW": [0.0, 0.0, 0.0], "RPBE": [-7.1, -7.6, -7.8], "range": [7.1, 7.6, 7.8], "range_without_RPBE": [0.0, 0.0, 0.0]}}}, "in_rev-vdW-DF2": {"apart": {"Ti(CH3CH(CH3)O)4*": "Ti to 3 Ti; O to 1 Ti (×3)", "Ti(CH3CH(CH3)O)3*": "Ti to 3 Si and 4 Ti; O to 1 Ti (×3)", "CH3CH(CH3)O*": "O to 3 Ti"}, "along_the_path": {"before": {"eV_against_the_top_on_the_structures_mesh": -0.17, "parting_Ti1–O45_Å": 2.11, "bonded": "Ti to 1 Si and 3 Ti; O to 1 Ti (×3)"}, "top": {"eV_against_the_top_on_the_structures_mesh": 0.0, "parting_Ti1–O45_Å": 2.5, "bonded": "Ti to 1 Si and 3 Ti; O to 1 Ti (×3)"}, "after": {"eV_against_the_top_on_the_structures_mesh": -0.6, "parting_Ti1–O45_Å": 3.51, "bonded": "Ti to 1 Si and 2 Ti; O to 1 Ti (×2); O to 3 Ti"}}, "at_the_top": {"bonds_to_the_slab_Å": {"Ti1–Si(s)": [2.41], "Ti1–Ti(s)": [3.02, 3.13, 3.27], "O12–Ti(s)": [2.08], "O23–Ti(s)": [2.04], "O45–Ti(s)": [1.98]}, "own_bonds_Å": {"C2–C6": 1.52, "C6–C8": 1.52, "Ti1–O12": 1.97, "C6–O12": 1.45, "C13–C17": 1.52, "C17–C19": 1.52, "Ti1–O23": 1.97, "C17–O23": 1.46, "C24–C28": 1.53, "C28–C30": 1.52, "Ti1–O34": 1.83, "C28–O34": 1.42, "C35–C39": 1.52, "C39–C41": 1.52, "Ti1–O45": 2.5, "C39–O45": 1.45}, "bader_charge_e": -0.84, "bader_charges_e": {"Ti1": 1.79, "C2": 0.02, "C6": 0.47, "C8": 0.01, "O12": -1.15, "C13": 0.01, "C17": 0.46, "C19": 0.02, "O23": -1.15, "C24": 0.03, "C28": 0.54, "C30": 0.02, "O34": -1.11, "C35": 0.01, "C39": 0.48, "C41": -0.07, "O45": -1.18}, "work_function_eV": {"clean": 4.54, "with_it": 3.26}, "d_band_centre_of_the_bonded_atoms_when_clean_eV": 0.95, "moment_of_the_cell_μB": {"clean": 1.9, "with_it": 2.3}, "largest_move_of_a_slab_atom_Å": 0.45, "wavenumbers_cm-1": "104i 50 53 57 60 69 83 97 100 106 112 119 124 128 131 143 145 164 175 189 199 214 217 223 226 233 246 253 265 270 289 310 324 359 370 393 407 408 420 434 438 440 485 498 515 551 580 801 804 816 842 886 895 895 896 898 903 905 910 912 913 915 976 1077 1082 1087 1106 1107 1118 1120 1121 1140 1143 1145 1151 1297 1300 1304 1308 1309 1315 1317 1323 1330 1339 1344 1347 1348 1358 1358 1364 1415 1417 1418 1419 1422 1423 1425 1426 1428 1434 1439 1443 1445 1449 1450 1478 2787 2870 2877 2885 2899 2913 2914 2927 2929 2934 2935 2943 2945 2978 2990 2994 2995 2997 3002 3005 3009 3010 3011 3011 3013 3019 3024 3058", "structure_Å": "Ti1 0.00 0.00 1.96; C2 -1.58 -1.44 4.49; H3 -0.49 -1.46 4.44; H4 -1.90 -2.16 5.26; H5 -1.89 -0.43 4.81; C6 -2.23 -1.80 3.16; H7 -1.94 -2.83 2.87; C8 -3.74 -1.72 3.24; H9 -4.11 -2.41 4.01; H10 -4.21 -1.99 2.28; H11 -4.06 -0.70 3.50; O12 -1.73 -0.93 2.12; C13 3.55 -1.70 3.41; H14 3.87 -0.65 3.27; H15 3.92 -2.06 4.38; H16 4.02 -2.30 2.61; C17 2.04 -1.82 3.35; H18 1.60 -1.21 4.16; C19 1.57 -3.26 3.50; H20 1.82 -3.62 4.51; H21 0.48 -3.34 3.37; H22 2.05 -3.91 2.76; O23 1.52 -1.25 2.11; C24 0.94 1.93 5.52; H25 0.26 2.79 5.41; H26 0.36 1.08 5.92; H27 1.71 2.20 6.26; C28 1.58 1.57 4.18; H29 2.28 0.73 4.35; C30 2.36 2.72 3.58; H31 1.72 3.59 3.38; H32 2.80 2.41 2.61; H33 3.18 3.03 4.25; O34 0.57 1.12 3.29; C35 -1.64 3.46 3.18; H36 -1.97 3.73 4.19; H37 -0.56 3.29 3.19; H38 -1.86 4.30 2.50; C39 -2.37 2.20 2.72; H40 -2.23 1.40 3.48; C41 -3.86 2.45 2.54; H42 -4.35 2.69 3.50; H43 -4.03 3.35 1.91; H44 -4.38 1.56 2.14; O45 -1.79 1.67 1.49; Ti(s) -2.37 -0.57 0.17; Ti(s) 2.20 -1.35 0.19; Ti(s) -0.91 2.34 -0.14; Si(s) 0.05 -0.02 -0.45"}}, "doubts": ["Some of these results are doubtful; see the notes after them."], "notes_on_the_results": {"doubts": ["Ti(CH3CH(CH3)O)4* has no spin in r²SCAN+rVV10, which would make the slab a stronger magnet. Its energy includes rev-vdW-DF2's change with spin less the clean slab's, of 0.00 eV.", "Ti(CH3CH(CH3)O)3* has no spin in r²SCAN+rVV10, which would make the slab a stronger magnet. Its energy includes rev-vdW-DF2's change with spin less the clean slab's, of 0.00 eV.", "Ti(CH3CH(CH3)O)3* had the program's warning on its electronic state: unconfirmed state.", "CH3CH(CH3)O* has no spin in r²SCAN+rVV10, which would make the slab a stronger magnet. Its energy includes rev-vdW-DF2's change with spin less the clean slab's, of -0.03 eV.", "CH3CH(CH3)O* had the program's warning on its electronic state: unconfirmed state.", "The top has no spin in r²SCAN+rVV10, which would make the slab a stronger magnet. Its energy includes rev-vdW-DF2's change with spin less the clean slab's, of -0.02 eV.", "The top had the program's warning on its electronic state: unconfirmed state."]}, "run_times": ["a search for a fragment's poses with the learned potential PET-MAD (135 atoms): 3,461 s on 16 vCPUs (Intel Xeon).", "a search for a step's saddles with the learned potential PET-MAD (135 atoms): 1,643 s on 16 vCPUs (AMD EPYC).", "rev-vdW-DF2 search for a saddle and its ends in our DFT code, with the learned potential PET-MAD choosing the steps (135 atoms): 5,578 s on 16 vCPUs (Intel Xeon).", "rev-vdW-DF2 relaxation of a slab in our DFT code (90 atoms): 550 s on 16 vCPUs (Intel Xeon).", "rev-vdW-DF2 single point on a slab in our DFT code, with a search for lower electronic states, 5 runs (90 to 135 atoms): 37 to 3,884 s each on 16 vCPUs (AMD EPYC, Intel Xeon).", "r²SCAN+rVV10 single point on a slab in our DFT code, with a search for lower electronic states, 2 runs (90 to 135 atoms): 142 to 387 s each on 16 vCPUs (AMD EPYC, Intel Xeon).", "optB88-vdW single point on a slab in our DFT code, with a search for lower electronic states, 2 runs (90 to 135 atoms): 834 to 2,077 s each on 16 vCPUs (AMD EPYC, Intel Xeon).", "RPBE single point on a slab in our DFT code, with a search for lower electronic states, 2 runs (90 to 135 atoms): 937 to 1,278 s each on 16 vCPUs (AMD EPYC, Intel Xeon).", "searches for saddles and their ends with a learned potential, and not DFT (135 atoms): 26 s on one shared H100.", "rev-vdW-DF2 force constants of an adsorbate by finite differences in our DFT code, 8 runs (135 atoms): 1,190 to 3,127 s each on 16 vCPUs (AMD EPYC, Intel Xeon)."]}